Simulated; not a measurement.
{"series": "A molecule parts over two of the surface's atoms (the proton's relay: none; the surface: amorphous HfO₂ with 6.7 OH per nm²; the atoms to which its halves are drawn: Hf and OH)", "what_changes": "the etchant", "about": "These values are gathered from the members' own records, and the series may have further members that aren't given here. A pair of members is compared in the methods that have both. The methods disagree on it if two put it in opposite orders, each by more than any stated margin, and it's otherwise too close to tell if one is within that margin. Signs are counted likewise. A percentage is null where the mean size is within the margin. Agreement between methods doesn't show that they're right.", "quantities": [{"quantity": "the barrier from the lowest earlier minimum on the surface to the saddle, in eV", "methods_and_checks": ["Plane-wave PAW DFT on slabs in the DFT code, with no zero-point terms. A learned potential proposed the structures, r²SCAN+rVV10 converged them, and any other method is a single point on those. This sort of step hasn't been checked against measurements. Where 17 saddles from the same search were set against experiments, mostly for small molecules on silicon and metals, r²SCAN+rVV10's energy from the gas was off by 0.38 eV on average (70% of their mean size), and too low in 16. RPBE has no dispersion term, so can put a state that dispersion binds, as it does a large adsorbed molecule, far too high. The methods' agreement is therefore also counted without it."], "members": [{"member": "HBr", "note": "A path with no barrier was found."}, {"member": "HCl", "note": "Its own record lists a doubt. Its path starts with one bond already parted, for which no saddle was located.", "r²SCAN+rVV10": 0.02, "HSE06-D3(BJ)": 0.02, "rev-vdW-DF2": 0.03, "RPBE": 0.03, "ωB97M-V": 0.0}, {"member": "HF", "note": "Its own record lists a doubt.", "r²SCAN+rVV10": 0.32, "HSE06-D3(BJ)": 0.27, "rev-vdW-DF2": 0.23, "RPBE": 0.37, "ωB97M-V": 0.29}, {"member": "HI", "note": "A path with no barrier was found."}], "agreement": {"margin": 0.03, "all methods but RPBE": {"on_each_member's_sign": {"agree": 1, "disagree": 0, "too_close_to_tell": 1}, "on_each_pair's_order": {"agree": 1, "disagree": 0}}, "all methods": {"on_each_member's_sign": {"agree": 1, "disagree": 0, "too_close_to_tell": 1}, "on_each_pair's_order": {"agree": 1, "disagree": 0}}, "HSE06-D3(BJ) against r²SCAN+rVV10": {"on_each_member's_sign": {"agree": 1, "disagree": 0, "too_close_to_tell": 1}, "on_each_pair's_order": {"agree": 1, "disagree": 0}, "mean_difference": -0.025, "mean_absolute_difference_as_percent_of_the_mean_size": 14.7, "mean_absolute_difference_in_changes_between_members_as_percent_of_their_mean_size": 16.7}, "rev-vdW-DF2 against r²SCAN+rVV10": {"on_each_member's_sign": {"agree": 1, "disagree": 0, "too_close_to_tell": 1}, "on_each_pair's_order": {"agree": 1, "disagree": 0}, "mean_difference": -0.04, "mean_absolute_difference_as_percent_of_the_mean_size": 29.4, "mean_absolute_difference_in_changes_between_members_as_percent_of_their_mean_size": 33.3}, "ωB97M-V against r²SCAN+rVV10": {"on_each_member's_sign": {"agree": 1, "disagree": 0, "too_close_to_tell": 1}, "on_each_pair's_order": {"agree": 1, "disagree": 0}, "mean_difference": -0.025, "mean_absolute_difference_as_percent_of_the_mean_size": 14.7, "mean_absolute_difference_in_changes_between_members_as_percent_of_their_mean_size": 3.3}, "RPBE against r²SCAN+rVV10": {"on_each_member's_sign": {"agree": 1, "disagree": 0, "too_close_to_tell": 1}, "on_each_pair's_order": {"agree": 1, "disagree": 0}, "mean_difference": 0.03, "mean_absolute_difference_as_percent_of_the_mean_size": 17.6, "mean_absolute_difference_in_changes_between_members_as_percent_of_their_mean_size": 13.3}}}, {"quantity": "the largest rise on the whole way from the reactants to the products, any desorption included, in eV", "methods_and_checks": ["Plane-wave PAW DFT on slabs in the DFT code, with no zero-point terms. A learned potential proposed the structures, r²SCAN+rVV10 converged them, and any other method is a single point on those. This sort of step hasn't been checked against measurements. Where 17 saddles from the same search were set against experiments, mostly for small molecules on silicon and metals, r²SCAN+rVV10's energy from the gas was off by 0.38 eV on average (70% of their mean size), and too low in 16. RPBE has no dispersion term, so can put a state that dispersion binds, as it does a large adsorbed molecule, far too high. The methods' agreement is therefore also counted without it."], "members": [{"member": "HBr", "note": "A path with no barrier was found. The rise from the adsorbed complex is unknown."}, {"member": "HCl", "note": "Its own record lists a doubt. Its path starts with one bond already parted, for which no saddle was located. In r²SCAN+rVV10 its surface after the step lies 1.24 eV above the lowest product found, so a better way to the gas may need up to that much less.", "r²SCAN+rVV10": 1.22, "HSE06-D3(BJ)": 1.06, "rev-vdW-DF2": 1.04, "RPBE": 0.32, "ωB97M-V": 1.19}, {"member": "HF", "note": "Its own record lists a doubt. In r²SCAN+rVV10 its surface after the step lies 0.17 eV above the lowest product found, so a better way to the gas may need up to that much less.", "r²SCAN+rVV10": 0.97, "HSE06-D3(BJ)": 0.85, "rev-vdW-DF2": 0.83, "RPBE": 0.37, "ωB97M-V": 0.94}, {"member": "HI", "note": "No saddle was found. Its own record lists a doubt.", "r²SCAN+rVV10": 0.85, "HSE06-D3(BJ)": 0.76, "rev-vdW-DF2": 0.71, "RPBE": 0.16, "ωB97M-V": 0.77}], "agreement": {"margin": 0.03, "all methods but RPBE": {"on_each_member's_sign": {"agree": 3, "disagree": 0}, "on_each_pair's_order": {"agree": 3, "disagree": 0}}, "all methods": {"on_each_member's_sign": {"agree": 3, "disagree": 0}, "on_each_pair's_order": {"agree": 2, "disagree": 1}}, "HSE06-D3(BJ) against r²SCAN+rVV10": {"on_each_member's_sign": {"agree": 3, "disagree": 0}, "on_each_pair's_order": {"agree": 3, "disagree": 0}, "mean_difference": -0.123, "mean_absolute_difference_as_percent_of_the_mean_size": 12.2, "mean_absolute_difference_in_changes_between_members_as_percent_of_their_mean_size": 18.9}, "rev-vdW-DF2 against r²SCAN+rVV10": {"on_each_member's_sign": {"agree": 3, "disagree": 0}, "on_each_pair's_order": {"agree": 3, "disagree": 0}, "mean_difference": -0.153, "mean_absolute_difference_as_percent_of_the_mean_size": 15.1, "mean_absolute_difference_in_changes_between_members_as_percent_of_their_mean_size": 10.8}, "ωB97M-V against r²SCAN+rVV10": {"on_each_member's_sign": {"agree": 3, "disagree": 0}, "on_each_pair's_order": {"agree": 3, "disagree": 0}, "mean_difference": -0.0467, "mean_absolute_difference_as_percent_of_the_mean_size": 4.6, "mean_absolute_difference_in_changes_between_members_as_percent_of_their_mean_size": 13.5}, "RPBE against r²SCAN+rVV10": {"on_each_member's_sign": {"agree": 3, "disagree": 0}, "on_each_pair's_order": {"agree": 2, "disagree": 1}, "mean_difference": -0.73, "mean_absolute_difference_as_percent_of_the_mean_size": 72.0, "mean_absolute_difference_in_changes_between_members_as_percent_of_their_mean_size": 81.1}}}, {"quantity": "the saddle's energy from the gas, in eV", "methods_and_checks": ["Plane-wave PAW DFT on slabs in the DFT code, with no zero-point terms. A learned potential proposed the structures, r²SCAN+rVV10 converged them, and any other method is a single point on those. This sort of step hasn't been checked against measurements. Where 17 saddles from the same search were set against experiments, mostly for small molecules on silicon and metals, r²SCAN+rVV10's energy from the gas was off by 0.38 eV on average (70% of their mean size), and too low in 16. RPBE has no dispersion term, so can put a state that dispersion binds, as it does a large adsorbed molecule, far too high. The methods' agreement is therefore also counted without it."], "members": [{"member": "HBr", "note": "A path with no barrier was found."}, {"member": "HCl", "note": "Its own record lists a doubt. Its path starts with one bond already parted, for which no saddle was located.", "r²SCAN+rVV10": -0.56, "HSE06-D3(BJ)": -0.58, "rev-vdW-DF2": -0.49, "RPBE": -0.15, "ωB97M-V": -0.4}, {"member": "HF", "note": "Its own record lists a doubt.", "r²SCAN+rVV10": -0.85, "HSE06-D3(BJ)": -0.74, "rev-vdW-DF2": -0.75, "RPBE": -0.26, "ωB97M-V": -0.7}, {"member": "HI", "note": "A path with no barrier was found."}], "agreement": {"margin": 0.03, "all methods but RPBE": {"on_each_member's_sign": {"agree": 2, "disagree": 0}, "on_each_pair's_order": {"agree": 1, "disagree": 0}}, "all methods": {"on_each_member's_sign": {"agree": 2, "disagree": 0}, "on_each_pair's_order": {"agree": 1, "disagree": 0}}, "HSE06-D3(BJ) against r²SCAN+rVV10": {"on_each_member's_sign": {"agree": 2, "disagree": 0}, "on_each_pair's_order": {"agree": 1, "disagree": 0}, "mean_difference": 0.045, "mean_absolute_difference_as_percent_of_the_mean_size": 9.2, "mean_absolute_difference_in_changes_between_members_as_percent_of_their_mean_size": 44.8}, "rev-vdW-DF2 against r²SCAN+rVV10": {"on_each_member's_sign": {"agree": 2, "disagree": 0}, "on_each_pair's_order": {"agree": 1, "disagree": 0}, "mean_difference": 0.085, "mean_absolute_difference_as_percent_of_the_mean_size": 12.1, "mean_absolute_difference_in_changes_between_members_as_percent_of_their_mean_size": 10.3}, "ωB97M-V against r²SCAN+rVV10": {"on_each_member's_sign": {"agree": 2, "disagree": 0}, "on_each_pair's_order": {"agree": 1, "disagree": 0}, "mean_difference": 0.155, "mean_absolute_difference_as_percent_of_the_mean_size": 22.0, "mean_absolute_difference_in_changes_between_members_as_percent_of_their_mean_size": 3.4}, "RPBE against r²SCAN+rVV10": {"on_each_member's_sign": {"agree": 2, "disagree": 0}, "on_each_pair's_order": {"agree": 1, "disagree": 0}, "mean_difference": 0.5, "mean_absolute_difference_as_percent_of_the_mean_size": 70.9, "mean_absolute_difference_in_changes_between_members_as_percent_of_their_mean_size": 62.1}}}, {"quantity": "the adsorption energy, in eV", "methods_and_checks": ["Plane-wave PAW DFT on slabs in the DFT code, with no zero-point terms. A learned potential proposed the structures, r²SCAN+rVV10 converged them, and any other method is a single point on those. This sort of step hasn't been checked against measurements. Where 17 saddles from the same search were set against experiments, mostly for small molecules on silicon and metals, r²SCAN+rVV10's energy from the gas was off by 0.38 eV on average (70% of their mean size), and too low in 16. RPBE has no dispersion term, so can put a state that dispersion binds, as it does a large adsorbed molecule, far too high. The methods' agreement is therefore also counted without it."], "members": [{"member": "HBr", "note": "Its own record lists a doubt.", "r²SCAN+rVV10": -0.54, "HSE06-D3(BJ)": -0.58, "rev-vdW-DF2": -0.45, "RPBE": 0.07, "ωB97M-V": -0.52}, {"member": "HF", "note": "Its own record lists a doubt.", "r²SCAN+rVV10": -0.97, "HSE06-D3(BJ)": -0.95, "rev-vdW-DF2": -0.91, "RPBE": -0.63, "ωB97M-V": -0.81}], "agreement": {"margin": 0.03, "all methods but RPBE": {"on_each_member's_sign": {"agree": 2, "disagree": 0}, "on_each_pair's_order": {"agree": 1, "disagree": 0}}, "all methods": {"on_each_member's_sign": {"agree": 1, "disagree": 1}, "on_each_pair's_order": {"agree": 1, "disagree": 0}}, "HSE06-D3(BJ) against r²SCAN+rVV10": {"on_each_member's_sign": {"agree": 2, "disagree": 0}, "on_each_pair's_order": {"agree": 1, "disagree": 0}, "mean_difference": -0.01, "mean_absolute_difference_as_percent_of_the_mean_size": 4.0, "mean_absolute_difference_in_changes_between_members_as_percent_of_their_mean_size": 14.0}, "rev-vdW-DF2 against r²SCAN+rVV10": {"on_each_member's_sign": {"agree": 2, "disagree": 0}, "on_each_pair's_order": {"agree": 1, "disagree": 0}, "mean_difference": 0.075, "mean_absolute_difference_as_percent_of_the_mean_size": 9.9, "mean_absolute_difference_in_changes_between_members_as_percent_of_their_mean_size": 7.0}, "ωB97M-V against r²SCAN+rVV10": {"on_each_member's_sign": {"agree": 2, "disagree": 0}, "on_each_pair's_order": {"agree": 1, "disagree": 0}, "mean_difference": 0.09, "mean_absolute_difference_as_percent_of_the_mean_size": 11.9, "mean_absolute_difference_in_changes_between_members_as_percent_of_their_mean_size": 32.6}, "RPBE against r²SCAN+rVV10": {"on_each_member's_sign": {"agree": 1, "disagree": 1}, "on_each_pair's_order": {"agree": 1, "disagree": 0}, "mean_difference": 0.475, "mean_absolute_difference_as_percent_of_the_mean_size": 62.9, "mean_absolute_difference_in_changes_between_members_as_percent_of_their_mean_size": 62.8}}}, {"quantity": "the reaction energy, in eV", "methods_and_checks": ["Plane-wave PAW DFT on slabs in the DFT code, with no zero-point terms. A learned potential proposed the structures, r²SCAN+rVV10 converged them, and any other method is a single point on those. This sort of step hasn't been checked against measurements. Where 17 saddles from the same search were set against experiments, mostly for small molecules on silicon and metals, r²SCAN+rVV10's energy from the gas was off by 0.38 eV on average (70% of their mean size), and too low in 16. RPBE has no dispersion term, so can put a state that dispersion binds, as it does a large adsorbed molecule, far too high. The methods' agreement is therefore also counted without it."], "members": [{"member": "HBr", "note": "Its own record lists a doubt. It's to the lowest product found, which is at another bond or site than the path. The path's own is -0.63 eV in r²SCAN+rVV10.", "r²SCAN+rVV10": -0.74, "HSE06-D3(BJ)": -0.89, "rev-vdW-DF2": -0.67, "RPBE": -0.66, "ωB97M-V": -0.76}, {"member": "HCl", "note": "Its own record lists a doubt. It's to the lowest product found. The path's own is +0.55 eV in r²SCAN+rVV10.", "r²SCAN+rVV10": -0.69, "HSE06-D3(BJ)": -0.8, "rev-vdW-DF2": -0.64, "RPBE": -0.64, "ωB97M-V": -0.71}, {"member": "HF", "note": "Its own record lists a doubt. It's to the lowest product found, which is at another bond or site than the path. The path's own is -0.58 eV in r²SCAN+rVV10.", "r²SCAN+rVV10": -0.75, "HSE06-D3(BJ)": -0.72, "rev-vdW-DF2": -0.72, "RPBE": -0.79, "ωB97M-V": -0.73}, {"member": "HI", "note": "Its own record lists a doubt. It's to the lowest product found, which is at another bond or site than the path. The path's own is -0.55 eV in r²SCAN+rVV10.", "r²SCAN+rVV10": -0.65, "HSE06-D3(BJ)": -0.87, "rev-vdW-DF2": -0.57, "RPBE": -0.56, "ωB97M-V": -0.68}], "agreement": {"margin": 0.03, "all methods but RPBE": {"on_each_member's_sign": {"agree": 4, "disagree": 0}, "on_each_pair's_order": {"agree": 0, "disagree": 4, "too_close_to_tell": 2}}, "all methods": {"on_each_member's_sign": {"agree": 4, "disagree": 0}, "on_each_pair's_order": {"agree": 0, "disagree": 4, "too_close_to_tell": 2}}, "HSE06-D3(BJ) against r²SCAN+rVV10": {"on_each_member's_sign": {"agree": 4, "disagree": 0}, "on_each_pair's_order": {"agree": 1, "disagree": 3, "too_close_to_tell": 2}, "mean_difference": -0.113, "mean_absolute_difference_as_percent_of_the_mean_size": 18.0, "mean_absolute_difference_in_changes_between_members_as_percent_of_their_mean_size": 225.7}, "rev-vdW-DF2 against r²SCAN+rVV10": {"on_each_member's_sign": {"agree": 4, "disagree": 0}, "on_each_pair's_order": {"agree": 4, "disagree": 0, "too_close_to_tell": 2}, "mean_difference": 0.0575, "mean_absolute_difference_as_percent_of_the_mean_size": 8.1, "mean_absolute_difference_in_changes_between_members_as_percent_of_their_mean_size": 48.6}, "ωB97M-V against r²SCAN+rVV10": {"on_each_member's_sign": {"agree": 4, "disagree": 0}, "on_each_pair's_order": {"agree": 3, "disagree": 0, "too_close_to_tell": 3}, "mean_difference": -0.0125, "mean_absolute_difference_as_percent_of_the_mean_size": 3.2, "mean_absolute_difference_in_changes_between_members_as_percent_of_their_mean_size": 42.9}, "RPBE against r²SCAN+rVV10": {"on_each_member's_sign": {"agree": 4, "disagree": 0}, "on_each_pair's_order": {"agree": 4, "disagree": 0, "too_close_to_tell": 2}, "mean_difference": 0.045, "mean_absolute_difference_as_percent_of_the_mean_size": 9.2, "mean_absolute_difference_in_changes_between_members_as_percent_of_their_mean_size": 120.0}}}]}